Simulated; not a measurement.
{"formula": "Sr2FeRhO6", "space_group": "Fm-3m", "property": "relaxed structure and formation energy", "method": {"name": "r²SCAN+U (U = 2.5 eV on Fe)", "program": "dft", "known_error": "On oxides and halides with a U in our tests, it missed measured formation enthalpies by 0.03 eV per atom and volumes by 1% on average. Its competing phases and elements may have used any of our builds. Put on one zero, their energies agreed within 0.13 meV per atom in nine of ten, but about one magnetic run in fifty ended in another state."}, "notes": ["A learned potential took the relaxation's first steps, and DFT finished it. No distortion of lower symmetry was looked for, except any that an order of spins or orbitals brings, so the crystal may be unstable against one.", "The hull is built from a list of measured and predicted phases of these elements, in the same method. Most of those were relaxed by a learned potential and then loosely by DFT, which in a few left the potential's cell as it was.", "The energies of the metals with a U, and of O₂, F₂ and Cl₂, each have a shift that is fitted to measured formation enthalpies.", "The states at the Fermi level are averaged over about 0.1 eV.", "The formation energy is relative to fcc Sr (ferromagnetic in r²SCAN, unlike the real metal; the moments lower that metal by about 8 meV per Sr atom), Fe's fitted energy, fcc Rh and O₂'s fitted energy.", "Our list of phases has no other structure of this formula, so none was compared.", "The calculation leaves out spin–orbit coupling, which is strong on Rh, and can change or remove the moments, and with them the order and any gap.", "r²SCAN+U can choose the wrong magnetic order, or give one to a crystal that really has none."], "caution": "Some of these results are doubtful; see the notes after them.", "values": {"formation_energy_eV_per_atom": -2.11, "energy_above_hull_meV_per_atom": 0, "band_gap_eV": 0.0, "states_at_fermi_level_per_eV_per_atom": 0.26, "unenhanced_sommerfeld_coefficient_mJ_per_K2_per_mol_of_atoms": 0.62, "density_g_per_cm3": 5.92, "volume_Å3_per_atom": 12.06, "magnetic_order": "ferromagnetic", "kind_of_order_is_decided_in_this_method": true, "net_moment_μB_per_formula_unit": 7.0, "dimensions_of_bonding": 3, "is_polar": false, "nearest_neighbours_Å": {"Rh–O": 1.94, "Fe–O": 1.98, "Sr–O": 2.77}, "neighbours": {"Sr": "12 O at 2.77 Å [SrO₁₂ cuboctahedron]", "Fe": "6 O at 1.98 Å [FeO₆ octahedron]", "Rh": "6 O at 1.94 Å [RhO₆ octahedron]", "O": "1 Rh at 1.94 Å, 1 Fe at 1.98 Å (Rh–O–Fe 180°) and 4 Sr at 2.77 Å"}, "shortest_distances_of_other_pairs_Å": {"Sr–Fe": 3.4, "Sr–Rh": 3.4, "Sr–Sr": 3.92, "Fe–Rh": 3.92}, "lowest_mixture_of_other_formulas": [{"formula": "Sr3Fe2RhO9", "space_group": "P-3m1", "share_of_atoms": 0.75, "formation_energy_eV_per_atom": -2.139, "structure_is_from": "Alexandria"}, {"formula": "SrRhO3", "space_group": "Cmcm", "share_of_atoms": 0.25, "formation_energy_eV_per_atom": -1.942, "structure_is_by_analogy": true}], "energy_above_that_mixture_meV_per_atom": -20}, "structure": {"cell": {"a": 7.844}, "sites": [["Sr", "8c", 0.25, 0.25, 0.25], ["Fe", "4a", 0, 0, 0], ["Rh", "4b", 0.5, 0.5, 0.5], ["O", "24e", 0.2521, 0, 0]], "relaxed_in": "r²SCAN+U (U = 2.5 eV on Fe)", "before_relaxation": {"source": "a calculated one from the Alexandria database", "space_group": "Fm-3m", "cell": {"a": 7.942}, "sites": [["Sr", "8c", 0.25, 0.25, 0.25], ["Fe", "4a", 0, 0, 0], ["Rh", "4b", 0.5, 0.5, 0.5], ["O", "24e", 0.2512, 0, 0]]}}, "notes_on_the_results": {"notes": ["Through its 12 O, Sr shares faces with 6 Sr, 4 Fe and 4 Rh, and corners with 12 Sr. Through its 6 O, Fe shares faces with 8 Sr, and corners with 6 Rh. Through its 6 O, Rh shares faces with 8 Sr, and corners with 6 Fe.", "The relaxed crystal is itself among the listed phases, one from Alexandria.", "The Rh ions lie on a symmetry axis and, by a rough count from the net moment, may have their d level partly filled. Uniform strains that split it led to no clearly lower state, but no run started from a Jahn–Teller distortion that alternates from ion to ion. So r²SCAN+U could have missed a gap that needs such a distortion, or an order of the orbitals or charges.", "Occupations of the d shells' natural orbitals, out of 1 for each spin, with U = 2.5 eV on Fe: Fe, majority 1.00 × 3, 0.97 × 2 and minority 0.22 × 2, 0.15 × 3.", "The electrons with a U may settle in several states, and this is the lowest that a search found in this cell.", "Its electrons could fill whole bands, but these overlap the next by at least 0.71 eV.", "The crystal comes out as a metal with its U, which suits insulators: a U favours moments, and an order of charges or orbitals that would open a gap can be missed."]}, "run_times": {"relaxation_and_ground_state": ["The learned potential PET-OMat, first guess at the structure, which DFT may not use (10 atoms): 8 s on 4 vCPUs (Intel Xeon).", "r²SCAN+U single point, 23 runs: from 5 s (10 atoms, 6×6×6 k-mesh, light settings) to 20 s (20 atoms, 108 k-points, spin-polarised, light settings) on 4 vCPUs, summing to 4.1 min.", "r²SCAN+U single point, 4 runs (spin-polarised): from 13 s (40 atoms, 54 k-points, light settings) to 46 s (40 atoms, 256 k-points) on 16 vCPUs (AMD EPYC), summing to 1.7 min.", "r²SCAN+U search for the lowest filling of the orbitals, 2 runs (10 atoms, 3×3×3 k-mesh, spin-polarised, light settings): 5 to 7 s each on 4 vCPUs (AMD EPYC).", "r²SCAN+U relaxation, 4 runs (spin-polarised): from 7 s (10 atoms, 7×7×7 k-mesh, 5 steps) to 1.7 min (40 atoms, 256 k-points, 5 steps) on 16 vCPUs, summing to 3.0 min.", "r²SCAN+U single point with band energies, 2 runs (10 atoms, 1,024 k-points, spin-polarised): 11 s (bands at 72 k-points) and 17 s (bands at 233 k-points) on 16 vCPUs (AMD EPYC).", "r²SCAN+U single point with band energies, 4 runs (10 atoms, 1,024 k-points, spin-polarised): from 16 s (bands at 11 k-points) to 20 s (bands at 25 k-points) on 4 vCPUs (AMD EPYC), summing to 72 s.", "Together these used 1.8 vCPU-hours."]}}